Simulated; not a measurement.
{"formula": "La2MnZnC", "space_group": "P4/mmm", "property": "magnetic moments under pressure", "method": {"name": "r²SCAN, from cells of slightly less and more volume with the shape and atoms relaxed, at 0 K", "program": "dft", "known_error": "In our tests of r²SCAN on three strongly magnetic metals, the net moment's fall with pressure was within 12% of the measured one in two of them, but three times too small in YFe₂, and in 29 crystals whose d ln m/d ln V was 1 or more, another meta-GGA found no magnetic order in half, and typically differed by a factor of two in the rest."}, "notes": ["The remaining notes are on the crystal's structure and ground state.", "r²SCAN can give a metal moments that are too large, or that the real one lacks, and can choose the wrong order."], "structure": {"cell": {"a": 5.34, "c": 3.918}, "sites": [["La", "2e", 0, 0.5, 0.5], ["Mn", "1a", 0, 0, 0], ["Zn", "1c", 0.5, 0.5, 0], ["C", "1b", 0, 0, 0.5]], "relaxed_in": "r²SCAN", "starting_structure": "a calculated one from the Alexandria database"}, "values": {"log_moment_slope_with_log_volume": 0.85, "hydrostatic_bulk_modulus_GPa": 69.7}, "ground_state": {"method": "r²SCAN", "program": "dft", "energy_above_hull_meV_per_atom": 23, "magnetic_order": "antiferromagnetic"}, "notes_on_the_results": {"notes": ["With 2% less and more volume (steps of 0.02 in ln V), and the shape and atoms relaxed, in the same magnetic order, the pressure changes by +1.45 and −1.34 GPa, which is a bulk modulus of 69.7 GPa. Each 1% of volume changes a by 0.33% and c by 0.34%.", "The integral of the spin density's size, which is 0.86 μB per atom, changes by −1.72% when squeezed and by +1.69% when stretched, so d ln m/d ln V is 0.85."]}, "run_times": {"this_property": ["r²SCAN relaxation in a fixed cell, 5 runs (10 atoms, 392 k-points, spin-polarised, 1 step): 15 to 20 s each on 16 vCPUs (Intel Xeon), summing to 86 s."]}}